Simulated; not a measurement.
{"formula": "Na2TiSe3", "space_group": "C2/m", "property": "orbital make-up of the electronic states", "method": {"name": "r²SCAN, with Löwdin's projections of the states", "program": "our DFT code", "known_error": "In our tests on 61 crystals, our DFT code and VASP agreed within 0.05 eV on a centre and 1 point on a share nine times in ten, but another choice of orbitals often changes a share by 10 to 60% of itself, and typically moves a centre by 0.1 eV, or by 0.3 for an early metal's d and 0.7 for a metal's p."}, "notes": ["Our DFT code projects the states on free atoms' orbitals, made orthogonal by Löwdin's method, and our own script averages over energy, so counts and shares are approximate.", "A shell's centre is the mean energy of the middle 80% of its filled states, over all its element's atoms, and its marks are the means around their 10% and 90% points. Its count includes its share of the bonds, so a formally empty shell has one too.", "Energies are from the valence-band top, and states are counted down to −17 eV. A shell may have gaps between its marks, so its centre is a mean and needn't be a level. Weight in a distant band can pull a mark far out, and the centre too.", "The shares of the highest filled and the lowest empty state are means over any states that are degenerate with them. Those within 0.3 eV can differ, since a flatter band nearby can outweigh that state.", "The rest of the states lies in shells that aren't named, such as most elements' outer s, or in no orbital, as between the atoms. Most metals' empty p shells aren't projected on, so their neighbours' counts and shares take in part of that weight.", "These states are calculated without spin–orbit coupling, which would split Se 4p."], "values": {"filled_shells": {"Ti 3d": {"electrons_per_atom": 2.5, "centre_eV": -2.49, "lower_mark_eV": null, "upper_mark_eV": -1.1}, "Se 4p": {"electrons_per_atom": 4.9, "centre_eV": -2.15, "lower_mark_eV": -3.7, "upper_mark_eV": -0.7}}, "shares_within_0.3_eV_of_the_valence_band_top_percent": {"Se 4p": 92, "Ti 3d": 6, "the rest": 2}, "shares_within_0.3_eV_of_the_conduction_band_bottom_percent": {"Ti 3d": 86, "Se 4p": 10, "the rest": 4}, "shares_of_the_highest_filled_state_percent": {"Se 4p": 95, "Ti 3d": 3, "the rest": 1}, "shares_of_the_lowest_empty_state_percent": {"Ti 3d": 89, "Se 4p": 5, "the rest": 6}}, "structure": {"cell": {"a": 6.75, "b": 11.73, "c": 7.187, "beta": 108.7}, "sites": [["Na", "2a", 0, 0, 0], ["Na", "2d", 0, 0.5, 0.5], ["Na", "4g", 0, 0.3464, 0], ["Ti", "4h", 0, 0.1703, 0.5], ["Se", "4i", 0.2024, 0, 0.7122], ["Se", "8j", 0.2416, 0.1854, 0.2839]], "relaxed_in": "r²SCAN", "starting_structure": "a calculated one from the Alexandria database"}, "ground_state": {"method": "r²SCAN", "program": "our DFT code", "energy_above_hull_meV_per_atom": 0, "magnetic_order": "none"}, "notes_on_the_results": {"notes": ["Part of Ti 3d lies far down, among the s bands, which pull its lower mark down to −6.0 eV, so that isn't given as a value.", "The remaining notes are on the crystal's structure and ground state.", "At its size, the gap in r²SCAN is typically 20 to 40% too narrow, by our tests, and can be under half the real one."]}, "run_times": {"this_property": ["Our DFT code, r²SCAN single point with density of states (12 atoms, 5×5×5 k-mesh, 800-point k-mesh for the density of states): 40 s on 16 vCPUs (Intel Xeon)."]}}